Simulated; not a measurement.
{"formula": "MgNiP4O12", "space_group": "C2/c", "property": "band gap", "method": {"name": "HSE06, without phonons or spin–orbit coupling", "program": "dft", "known_error": "In our tests on 44 magnetic insulators of 3d metals, HSE06 missed the measured gap, mostly an edge of absorption, by 0.7 eV on average, and was usually too wide."}, "notes": ["Excitations within a partly filled d shell can absorb light far below this gap.", "Coordinates of k are in the reciprocal axes of the conventional cell.", "The remaining notes are on the crystal's structure and ground state.", "r²SCAN+U can choose the wrong magnetic order, or give one to a crystal that really has none."], "structure": {"cell": {"a": 11.687, "b": 8.248, "c": 9.934, "beta": 118.73}, "sites": [["Mg", "4e", 0, 0.554, 0.25], ["Ni", "4c", 0.25, 0.25, 0], ["P", "8f", 0.0093, 0.2382, 0.4774], ["P", "8f", 0.197, 0.0091, 0.6973], ["O", "8f", 0.0293, 0.3811, 0.4035], ["O", "8f", 0.049, 0.2581, 0.9169], ["O", "8f", 0.0745, 0.1064, 0.1507], ["O", "8f", 0.1458, 0.1469, 0.5682], ["O", "8f", 0.2009, 0.4175, 0.8233], ["O", "8f", 0.2341, 0.076, 0.8499]], "relaxed_in": "r²SCAN+U (U = 2.4 eV on Ni)", "starting_structure": "a calculated one from the Materials Project"}, "values": {"band_gap_eV": 6.1, "gap_type": "direct", "valence_top_at": "zone-boundary point k = (0.5, 0.5, −0.5)", "conduction_bottom_at": "zone-boundary point k = (0.5, 0.5, −0.5)", "least_direct_gap_eV": 6.1, "sizes_of_the_largest_moments_within_atomic_spheres_μB": {"Ni": 1.75}}, "ground_state": {"method": "r²SCAN+U", "program": "dft", "energy_above_hull_meV_per_atom": 0, "band_gap_eV": 4.89, "magnetic_order": "antiferromagnetic"}, "notes_on_the_results": {"notes": ["The conduction bands are as low at the zone-boundary point k = (1, 0, −0.5), to within 0.01 eV."]}, "run_times": {"this_property": ["HSE06 single point with band energies (36 atoms, 16 k-points, bands at 6 k-points, spin-polarised): 89 s on 16 vCPUs (AMD EPYC)."]}}